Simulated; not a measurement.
{"material": "SrPt2Cd4", "space_group": "P4_2/mnm (136)", "method": "Plane-wave PAW DFT in our DFT code, on a perfect, fully ordered crystal, which may really be disordered, or stable only at another pressure or temperature. The main method, r²SCAN, relaxed it at 0 K within its space group, and searched its primitive cell for a lower electronic or magnetic state. Its Fermi surface is in r²SCAN, PBEsol, LAK (the meta-GGA of Lebeda, Aschebrock and Kümmel), HSE06 and r²SCAN with spin–orbit coupling, all from that structure and any moments, with no further search. Spin–orbit coupling is left out unless it's named. The interpolated bands were cut into sheets at a row of energies, for a thermal mean at 295 K, and Chambers's formula was summed over the electrons' semiclassical orbits on them, without magnetic breakdown. Except in any section on phonons, the scattering isn't calculated. Every state is assumed to have either the same mean free path λ or the same relaxation time, whose size then cancels from the weak-field Hall coefficient. In r²SCAN, PBEsol, LAK, HSE06 and r²SCAN with spin–orbit coupling the sheets are the program's coarser ones, since the run with the usual ones failed. The Hall tensors for assumed scattering in r²SCAN, PBEsol, LAK, HSE06 and r²SCAN with spin–orbit coupling, at 295 K, and any bands' parts of them, come instead from further runs, in which our own code summed the weak-field limit of Chambers's formula over the sheets' triangles, with no orbits. Those sheets were cut at the usual accuracy, though in r²SCAN, PBEsol, LAK and HSE06 without the program's optional refinement.", "definitions": "The Hall tensor R is that of E = (R B) × J, and is negative for electrons. Its mean is a third of its trace. The Hall density is 1/|eR|, from that mean, and counts the carriers only for a single round pocket. ρλ is the resistivity times an equal path, and its mean is that of the mean conductivity. The Hall mobility is the size of the mean R over the mean resistivity, so in an anisotropic metal it mixes directions. It's left out where the anisotropy is extreme, or puts it above the mobility for every choice of axes. The ballistic conductance is per area of the named plane. x lies along a, y in the plane of a and b, and z at right angles to both.", "tests": "Our tests, as shares of a Hall tensor's largest component (or of 0.5e-10 m³/C, if that is more), for assumed scattering: in the main method, finer meshes and sheets moved about 4,000 metals' tensors at 0 K by a median 0.3%, about one in 100 by over 10%, and the worst by 56%. Our own sum over the triangles stands in for the orbits where the usual sheets failed, where ρλ differs over tenfold between directions, or where the tensors at 0 and 295 K lie very far apart. In PBEsol, VASP with BoltzTraP2 repeated 131 cells of up to 8 atoms within a median 2.5% for equal paths and 5% for equal times, though a tenth were over about 20% off, and the worst 73%. The finer settings moved the mean transverse magnetoresistance at 100 T nm by a median 0.3% of itself and up to 20%, where it's over 0.001%. HSE06's k-mesh is twice as coarse as the others', and neither it nor the phonons' meshes were tested.", "lab_check": "Our Hall coefficients missed their lab check, which was fixed beforehand for equal paths. In 15 nonmagnetic compounds at room temperature, two of them silicides and none an aluminide, the main method's differed from the measured ones by a median 59%, with one sign wrong, and 5 of 14 elements' signs were wrong too. For equal times the compounds' differed by 57%, with no sign wrong. With the phonons' own scattering they differed by 39%, with no sign wrong, in the 14 that gave a value. Most of the measurements are of films or were read off figures, and three doubtful ones were left out. Other studies of three of our worst misses, which we looked for only afterwards, differ from those used by up to tenfold and lie nearer to ours, so these figures may overstate our errors up to twofold.", "doubts": ["Some of these results are doubtful; see the notes after them."], "with_the_phonons'_scattering": "Its phonons weren't calculated, so its stability is unchecked too.", "Hall_coefficient_at_295_K_for_assumed_scattering_1e-10_m3_C": {"r²SCAN": {"equal_mean_free_paths": {"field along a": 0.572, "field along c": -0.19, "mean": 0.318}, "equal_relaxation_times": {"field along a": 1.01, "field along c": 1.97, "mean": 1.33}}, "PBEsol": {"equal_mean_free_paths": {"field along a": 0.616, "field along c": -0.382, "mean": 0.283}, "equal_relaxation_times": {"field along a": 1.1, "field along c": 1.95, "mean": 1.39}}, "LAK": {"equal_mean_free_paths": {"field along a": 0.64, "field along c": -0.042, "mean": 0.413}, "equal_relaxation_times": {"field along a": 1.06, "field along c": 2.08, "mean": 1.4}}, "HSE06": {"equal_mean_free_paths": {"field along a": 0.57, "field along c": -0.245, "mean": 0.298}, "equal_relaxation_times": {"field along a": 0.866, "field along c": 1.71, "mean": 1.15}}, "r²SCAN with spin–orbit coupling": {"equal_mean_free_paths": {"field along a": 0.458, "field along c": -0.882, "mean": 0.011}, "equal_relaxation_times": {"field along a": 0.787, "field along c": 1.7, "mean": 1.09}}}, "its_mean_for_equal_paths": {"sign": "It's within 0.05e-10 m³/C of zero in at least one method, so its sign is unsure.", "range_across_methods_1e-10_m3_C": 0.402, "as_percent_of_their_mean_size": 150.0}, "from_that_mean": {"r²SCAN": {"sign": "as of holes", "Hall_density_1e22_per_cm3": 19.6, "Hall_density_per_atom": 4.31, "Hall_mobility_for_each_nm_of_path_cm2_V_s": 0.21}, "PBEsol": {"sign": "as of holes", "Hall_density_1e22_per_cm3": 22.0, "Hall_density_per_atom": 4.84, "Hall_mobility_for_each_nm_of_path_cm2_V_s": 0.19}, "LAK": {"sign": "as of holes", "Hall_density_1e22_per_cm3": 15.1, "Hall_density_per_atom": 3.32, "Hall_mobility_for_each_nm_of_path_cm2_V_s": 0.272}, "HSE06": {"sign": "as of holes", "Hall_density_1e22_per_cm3": 20.9, "Hall_density_per_atom": 4.6, "Hall_mobility_for_each_nm_of_path_cm2_V_s": 0.2}}, "by_band_in_r²SCAN_for_equal_paths": {"about": "The bands near the Fermi level, upwards in energy, but for those with next to no part. Two that a screw axis sticks together on a face of the zone count as one.", "bands": [{"percent_of_the_conductivity": 4.4, "part_of_the_mean_Hall_coefficient_1e-10_m3_C": 1.38}, {"percent_of_the_conductivity": 49.8, "part_of_the_mean_Hall_coefficient_1e-10_m3_C": 0.261}, {"percent_of_the_conductivity": 37.7, "part_of_the_mean_Hall_coefficient_1e-10_m3_C": -0.277}, {"percent_of_the_conductivity": 8.1, "part_of_the_mean_Hall_coefficient_1e-10_m3_C": -1.05}]}, "magnetoresistance": {"about": "The rise of the resistivity in a field, in % and to no finer than 0.001, for equal paths. It depends only on the field times the path. A mean is over fields and currents along x, y and z. These values have no lab check.", "transverse_mean": {"r²SCAN": {"100 T nm": 4.2, "1000 T nm": 74.0}, "PBEsol": {"100 T nm": 4.2, "1000 T nm": 75.0}, "LAK": {"100 T nm": 4.0, "1000 T nm": 73.0}, "HSE06": {"100 T nm": 4.5, "1000 T nm": 77.0}, "r²SCAN with spin–orbit coupling": {"100 T nm": 5.1, "1000 T nm": 95.0}}, "longitudinal_mean": {"r²SCAN": {"100 T nm": 1.5, "1000 T nm": 23.0}, "PBEsol": {"100 T nm": 1.5, "1000 T nm": 23.0}, "LAK": {"100 T nm": 1.4, "1000 T nm": 22.0}, "HSE06": {"100 T nm": 1.7, "1000 T nm": 25.0}, "r²SCAN with spin–orbit coupling": {"100 T nm": 1.2, "1000 T nm": 18.0}}, "in_r²SCAN_at_100_T_nm": {"field along x": {"current along x": 1.8, "current along y": 6.3, "current along z": 2.6}, "field along y": {"current along x": 6.3, "current along y": 1.8, "current along z": 2.6}, "field along z": {"current along x": 3.5, "current along y": 3.5, "current along z": 0.85}}}, "Fermi_surface": {"r²SCAN": {"rho_lambda_1e-16_ohm_m2": {"along a": 17.5, "along c": 11.9, "mean": 15.1}, "mean_speed_1e5_m_s": 8.98, "ballistic_conductance_1e15_S_m2": {"(001)": 0.533, "(100)": 0.428, "(110)": 0.455, "(101)": 0.551, "(111)": 0.547}}, "PBEsol": {"rho_lambda_1e-16_ohm_m2": {"along a": 17.1, "along c": 11.9, "mean": 14.9}, "mean_speed_1e5_m_s": 8.56, "ballistic_conductance_1e15_S_m2": {"(001)": 0.534, "(100)": 0.437, "(110)": 0.466, "(101)": 0.556, "(111)": 0.554}}, "LAK": {"rho_lambda_1e-16_ohm_m2": {"along a": 17.6, "along c": 11.9, "mean": 15.2}, "mean_speed_1e5_m_s": 9.02, "ballistic_conductance_1e15_S_m2": {"(001)": 0.53, "(100)": 0.425, "(110)": 0.454, "(101)": 0.548, "(111)": 0.545}}, "HSE06": {"rho_lambda_1e-16_ohm_m2": {"along a": 17.5, "along c": 11.6, "mean": 14.9}, "mean_speed_1e5_m_s": 10.3, "ballistic_conductance_1e15_S_m2": {"(001)": 0.542, "(100)": 0.43, "(110)": 0.456, "(101)": 0.561, "(111)": 0.558}}, "r²SCAN with spin–orbit coupling": {"rho_lambda_1e-16_ohm_m2": {"along a": 19.5, "along c": 12.0, "mean": 16.1}, "mean_speed_1e5_m_s": 8.26, "ballistic_conductance_1e15_S_m2": {"(001)": 0.521, "(100)": 0.388, "(110)": 0.414, "(101)": 0.53, "(111)": 0.522}}}, "at_0_K": {"Hall_coefficient_1e-10_m3_C": {"r²SCAN": {"equal_mean_free_paths": {"field along a": 0.581, "field along c": -0.229, "mean": 0.311}, "equal_relaxation_times": {"field along a": 0.968, "field along c": 1.96, "mean": 1.3}}}, "largest_change_of_a_component_with_finer_meshes_and_sheets_in_r²SCAN": {"equal_mean_free_paths": {"1e-10_m3_C": 0.01, "percent_of_the_largest_component": 1.7}, "equal_relaxation_times": {"1e-10_m3_C": 0.004, "percent_of_the_largest_component": 0.2}}}, "copper_calculated_likewise": {"Hall_coefficient_at_295_K_1e-10_m3_C": {"with_the_phonons'_scattering": {"r²SCAN": -0.399, "PBEsol": -0.389, "RPBE": -0.477}, "equal_mean_free_paths": {"r²SCAN": -0.357, "PBEsol": -0.358, "LAK": -0.35, "HSE06": -0.375}, "equal_relaxation_times": {"r²SCAN": -0.452, "PBEsol": -0.453, "LAK": -0.444, "HSE06": -0.472}}, "transverse_magnetoresistance_at_100_T_nm_percent": {"r²SCAN": 0.027, "PBEsol": 0.027, "LAK": 0.027, "HSE06": 0.028}}, "structure_in_r²SCAN": {"conventional_cell": {"lengths_A": [8.3153, 8.3153, 4.4475], "angles_deg": [90.0, 90.0, 90.0]}, "primitive_vectors_A": [[8.3153, 0.0, 0.0], [0.0, 8.3153, 0.0], [0.0, 0.0, 4.4475]], "fractional_sites": [["Sr", 0.0, 0.0, 0.0], ["Sr", 0.5, 0.5, 0.5], ["Pt", 0.2818, 0.2818, 0.0], ["Pt", 0.7182, 0.7182, 0.0], ["Pt", 0.2182, 0.7818, 0.5], ["Pt", 0.7818, 0.2182, 0.5], ["Cd", 0.1585, 0.591, 0.0], ["Cd", 0.8415, 0.409, 0.0], ["Cd", 0.909, 0.6585, 0.5], ["Cd", 0.091, 0.3415, 0.5], ["Cd", 0.3415, 0.091, 0.5], ["Cd", 0.6585, 0.909, 0.5], ["Cd", 0.591, 0.1585, 0.0], ["Cd", 0.409, 0.8415, 0.0]]}, "notes_on_the_results": {"doubts": ["In HSE06 the program warned of a possible lower state, with a gap or unpaired spins, though true metals can get that warning too. None was searched for.", "For a field along at least one axis, the Hall coefficient's sign depends on the scattering.", "In r²SCAN its bands' parts of the mean Hall coefficient for equal paths nearly cancel, so unequal scattering could change even its sign."]}, "run_times": ["r²SCAN relaxation of the crystal, with a search for lower electronic states, in our DFT code (14 atoms): 410 s on 32 vCPUs (Intel Xeon).", "r²SCAN Fermi sheets at 295 K, with their orbits in a magnetic field, in our DFT code, in which at least one calculation stopped for want of memory: 78 s on 16 vCPUs (AMD EPYC).", "r²SCAN Fermi sheets at 295 K, with their orbits in a magnetic field, in our DFT code (14 atoms): 418 s on 16 vCPUs (Intel Xeon).", "r²SCAN Fermi sheets at 0 K, with their orbits in a magnetic field, in our DFT code, 2 runs (14 atoms): 99 to 112 s each on 16 vCPUs (AMD EPYC, AMD EPYC 9755).", "PBEsol Fermi sheets at 295 K, with their orbits in a magnetic field, in our DFT code, in which at least one calculation stopped for want of memory, 2 runs: 61 to 102 s each on 16 vCPUs (AMD EPYC).", "PBEsol Fermi sheets at 295 K, with their orbits in a magnetic field, in our DFT code (14 atoms): 72 s on 32 vCPUs (AMD EPYC).", "LAK Fermi sheets at 295 K, with their orbits in a magnetic field, in our DFT code, in which at least one calculation stopped for want of memory: 81 s on 16 vCPUs (AMD EPYC).", "LAK Fermi sheets at 295 K, with their orbits in a magnetic field, in our DFT code (14 atoms): 134 s on 16 vCPUs (AMD EPYC).", "HSE06 Fermi sheets at 295 K, with their orbits in a magnetic field, in our DFT code, in which at least one calculation stopped for want of memory, 2 runs: 194 to 210 s each on 16 vCPUs (AMD EPYC 9755, Intel Xeon).", "HSE06 Fermi sheets at 295 K, with their orbits in a magnetic field, in our DFT code (14 atoms): 96 s on 32 vCPUs (AMD EPYC).", "r²SCAN with spin–orbit coupling Fermi sheets at 295 K, with their orbits in a magnetic field, in our DFT code, in which at least one calculation stopped for want of memory: 317 s on 16 vCPUs (AMD EPYC).", "r²SCAN with spin–orbit coupling Fermi sheets at 295 K, with their orbits in a magnetic field, in our DFT code (14 atoms): 183 s on 16 vCPUs (AMD EPYC).", "r²SCAN Fermi sheets at 295 K, for the sum over their triangles, in our DFT code (14 atoms): 130 s on 16 vCPUs (AMD EPYC).", "PBEsol Fermi sheets at 295 K, for the sum over their triangles, in our DFT code (14 atoms): 104 s on 16 vCPUs (AMD EPYC).", "LAK Fermi sheets at 295 K, for the sum over their triangles, in our DFT code (14 atoms): 322 s on 16 vCPUs (Intel Xeon).", "HSE06 Fermi sheets at 295 K, for the sum over their triangles, in our DFT code (14 atoms): 171 s on 16 vCPUs (AMD EPYC).", "r²SCAN with spin–orbit coupling Fermi sheets at 295 K, for the sum over their triangles, in our DFT code, in which at least one calculation stopped for want of memory, 2 runs: 371 to 522 s each on 16 vCPUs (AMD EPYC, Intel Xeon).", "r²SCAN with spin–orbit coupling Fermi sheets at 295 K, for the sum over their triangles, in our DFT code, 2 runs (14 atoms): 370 to 5,583 s each on 32 vCPUs (Intel Xeon)."]}